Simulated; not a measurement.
{"formula": "CuIn5S8", "space_group": "P-42m", "property": "effective masses", "method": {"name": "r²SCAN without spin–orbit coupling or phonons, as the bare bands' conductivity masses, averaged over each edge's carriers at 300 K", "program": "The DFT code and BoltzTraP2 26.3.1"}, "notes": ["A carrier's mass is the harmonic mean over directions.", "The distance to the next band is the least at one k-point, among the states within 0.1 eV of the edge.", "Spin–orbit coupling on its heavy atoms can change the masses markedly.", "Spin–orbit coupling splits a degenerate valence top, and can make the holes' density-of-states mass lighter.", "Values are capped at 50 mₑ. A heavier mass is only rough, and the interpolation's noise can make it far too light.", "The remaining notes are on the crystal's structure and ground state.", "r²SCAN puts Cu's and Ag's filled d levels too high, so such a compound's gap is typically 0.6 to 1.1 eV too narrow, and can close."], "caution": "Some of these results are doubtful; see the notes after them.", "structure": {"cell": {"a": 5.606, "c": 11.099}, "sites": [["Cu", "1a", 0, 0, 0], ["In", "1b", 0.5, 0.5, 0.5], ["In", "4m", 0, 0.5, 0.2366], ["S", "4n", 0.2365, 0.2365, 0.3796], ["S", "4n", 0.2488, 0.2488, 0.8915]], "relaxed_in": "r²SCAN", "starting_structure": "a guess, made by putting other elements into another crystal's structure, and relaxing or resizing it with learned potentials"}, "values": {"electron_mass_mₑ": 0.21, "electron_masses_by_direction_mₑ": {"in the ab plane": 0.2, "along c": 0.21}, "electron_density_of_states_mass_mₑ": 0.19, "effective_density_of_conduction_states_at_300_K_per_cm3": 2.1e+18, "conduction_bottom_at": "Γ", "distance_to_the_next_conduction_band_eV": 1.44, "hole_mass_mₑ": 2.7, "hole_masses_by_direction_mₑ": {"in the ab plane": 1.8, "along c": "over 50"}, "hole_density_of_states_mass_mₑ": 10, "effective_density_of_valence_states_at_300_K_per_cm3": 8.5e+20, "valence_top_at": "A", "distance_to_the_next_valence_band_eV": 0.0}, "measured": ["Measured on CuIn5S8 (alloy, Fd-3m): electron mass 0.2 m_e (fit to temperature-dependent Hall data)."], "ground_state": {"method": "r²SCAN", "program": "dft", "energy_above_hull_meV_per_atom": 38, "magnetic_order": "none"}, "notes_on_the_results": {"notes": ["Holes, whose edge lies at A: 1.80 mₑ in the ab plane and 77 along c, with a harmonic mean of 2.67. Their density-of-states mass, with all bands and valleys, is 10.5 mₑ. Two bands meet at the edge, to within 5 meV.", "HSE06 puts the valence top at Γ, so the holes' masses may differ from these.", "The gap of these bands, 0.72 eV, is well under HSE06's with spin–orbit coupling, 1.51, so a light band's mass is probably too light.", "The remaining notes are on the crystal's structure and ground state.", "The crystal lies 38 meV per atom above another structure of this formula, one from the Materials Project in space group F-43m."], "on_the_method": {"known_error": "These bands' gap is far from HSE06's, which our tests don't cover, and a light band's mass can then be off by a factor of two or more."}}, "run_times": {"this_property": ["r²SCAN single point with band energies, 2 runs (14 atoms, 64 k-points): 18 s (bands at 1 k-point) and 22 s (bands at 26 k-points) on 4 vCPUs.", "r²SCAN single point with band energies, 5 runs (14 atoms, 64 k-points): from 15 s (bands at 85 k-points) to 35 s (bands at 320 k-points) on 16 vCPUs (AMD EPYC), summing to 1.9 min.", "BoltzTraP2, band interpolation and Boltzmann transport (14 atoms, 4 bands, 456 irreducible k-points): 8 s on 4 vCPUs (AMD EPYC).", "Together these used 34 vCPU-minutes."]}}